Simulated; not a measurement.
{"formula": "La7TcBr12", "space_group": "R-3", "property": "effective masses", "method": {"name": "r²SCAN+rVV10 without spin–orbit coupling or phonons, as the bare bands' conductivity masses, averaged over each edge's carriers at 300 K", "program": "The DFT code and BoltzTraP2 26.3.1", "known_error": "We have no test on magnets, whose masses depend strongly on the functional."}, "notes": ["A carrier's mass is the harmonic mean over directions.", "The distance to the next band is the least at one k-point, among the states within 0.1 eV of the edge.", "The moments are held in their order, which a real crystal may have lost at 300 K. Another order, even of nearly the same energy, can halve or double a heavy mass.", "Values are capped at 50 mₑ. A heavier mass is only rough, and the interpolation's noise can make it far too light.", "The remaining notes are on the crystal's structure and ground state.", "r²SCAN+rVV10 can choose the wrong magnetic order, or give one to a crystal that really has none."], "caution": "Some of these results are doubtful; see the notes after them.", "values": {"electron_mass_mₑ": 0.66, "electron_masses_by_direction_mₑ": {"in the ab plane": 26, "along c": 0.22}, "electron_density_of_states_mass_mₑ": 2.1, "effective_density_of_conduction_states_at_300_K_per_cm3": 7.4e+19, "distance_to_the_next_conduction_band_of_its_spin_eV": 0.1, "hole_mass_mₑ": 0.64, "hole_masses_by_direction_mₑ": {"in the ab plane": "over 50", "along c": 0.21}, "hole_density_of_states_mass_mₑ": 2.6, "effective_density_of_valence_states_at_300_K_per_cm3": 1.1e+20, "distance_to_the_next_valence_band_of_its_spin_eV": 0.05}, "structure": {"cell": {"a": 15.407, "c": 10.295}, "sites": [["La", "3a", 0, 0, 0], ["La", "18f", 0.0434, 0.1653, 0.3405], ["Tc", "3b", 0, 0, 0.5], ["Br", "18f", 0.0254, 0.5883, 0.1627], ["Br", "18f", 0.0496, 0.1867, 0.8468]], "relaxed_in": "r²SCAN+rVV10", "starting_structure": "a calculated one from the Alexandria database"}, "ground_state": {"method": "r²SCAN+rVV10", "program": "dft", "energy_above_hull_meV_per_atom": 17, "magnetic_order": "antiferromagnetic"}, "notes_on_the_results": {"notes": ["Holes: over 98 mₑ in the ab plane and 0.21 along c, with a harmonic mean of 0.64. Their density-of-states mass, with all bands and valleys, is 2.64 mₑ. At the edge's own wavevector, the next band of its spin lies 0.12 eV lower. Among the states within 0.1 eV of the edge, that vertical distance falls to about 0.05 eV.", "The gap of these bands, 0.23 eV, is well under HSE06's, 0.39, so a light band's mass is probably too light.", "The magnetic cell is twice as large as the crystal's primitive cell. That folds the bands, so the next band can be the same one, brought from another wavevector.", "The remaining notes are on the crystal's structure and ground state.", "In r²SCAN+rVV10, a gap as narrow as this crystal's is often half the real one, or less."]}, "run_times": {"this_property": ["r²SCAN+rVV10 single point with band energies, 6 runs (40 atoms, 32 k-points, spin-polarised): from 83 s (bands at 26 k-points) to 15 min (bands at 264 k-points) on 16 vCPUs, summing to 65 min.", "BoltzTraP2, band interpolation and Boltzmann transport (40 atoms, 26 bands, 716 irreducible k-points): 21 s on 4 vCPUs (Intel Xeon).", "Together these used 17 vCPU-hours."]}}